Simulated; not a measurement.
{"formula": "Y3InSe2", "space_group": "Immm", "property": "relaxed structure and formation energy", "method": {"name": "r²SCAN+rVV10", "program": "dft"}, "notes": ["A learned potential took the relaxation's first steps, and DFT finished it. No distortion of lower symmetry was looked for, except any that an order of spins or orbitals brings, so the crystal may be unstable against one.", "The hull is built from a list of measured and predicted phases of these elements, in the same method. Most of those were relaxed by a learned potential and then loosely by DFT, which in a few left the potential's cell as it was.", "In our tests the cohesive energies of 22 transition metals missed by 0.4 eV per atom on average, and a compound carries its elements' errors in proportion.", "The states at the Fermi level are averaged over about 0.1 eV.", "A label such as Y1 counts that element's sites, in the structure's order.", "The formation energy is relative to hcp Y (ferromagnetic in r²SCAN+rVV10, unlike the real metal; the moments lower that metal by about 40 meV per Y atom), fcc In and trigonal Se.", "Our list of phases has no other structure of this formula, so none was compared."], "values": {"formation_energy_eV_per_atom": -1.574, "energy_above_hull_meV_per_atom": 12, "cohesive_energy_eV_per_atom": 5.09, "band_gap_eV": 0.0, "states_at_fermi_level_per_eV_per_atom": 0.2, "unenhanced_sommerfeld_coefficient_mJ_per_K2_per_mol_of_atoms": 0.47, "density_g_per_cm3": 5.82, "volume_Å3_per_atom": 25.65, "magnetic_order": "none", "dimensions_of_bonding": 3, "is_polar": false, "nearest_neighbours_Å": {"Y–Se": 2.88, "Y–In": 2.96}, "neighbours": {"Y1": "4 Se at 2.94 Å and 2 In at 2.96 Å", "Y2": "4 Se (2 at 2.88 and 2 at 2.97 Å) and 2 In at 3.02 Å [YSe₄, with angles of 89, 92 and 175°]", "In": "6 Y (2 at 2.96 and 4 at 3.02 Å) [octahedron, angles 83 to 97°]", "Se": "6 Y (2 at 2.88, 2 at 2.94 and 2 at 2.97 Å) [SeY₆ octahedron, angles 86 to 92°]"}, "lowest_mixture_of_other_formulas": [{"formula": "Y4InSe3", "space_group": "I4/mmm", "share_of_atoms": 0.667, "formation_energy_eV_per_atom": -1.702, "structure_is_from": "Alexandria"}, {"formula": "Y2InSe", "space_group": "Cmcm", "share_of_atoms": 0.333, "formation_energy_eV_per_atom": -1.352, "structure_is_from": "Alexandria"}], "energy_above_that_mixture_meV_per_atom": 12}, "structure": {"cell": {"a": 4.02, "b": 5.93, "c": 12.911}, "sites": [["Y", "2a", 0, 0, 0], ["Y", "4i", 0, 0, 0.3251], ["In", "2d", 0.5, 0, 0.5], ["Se", "4j", 0.5, 0, 0.1658]], "relaxed_in": "r²SCAN+rVV10", "before_relaxation": {"source": "a calculated one from the Alexandria database", "space_group": "Immm", "cell": {"a": 4.037, "b": 5.966, "c": 13.01}, "sites": [["Y", "2a", 0, 0, 0], ["Y", "4i", 0, 0, 0.3231], ["In", "2d", 0.5, 0, 0.5], ["Se", "4j", 0.5, 0, 0.1649]]}}, "notes_on_the_results": {"notes": ["Through its 4 Se, Y1 shares edges with 4 Y, and corners with 12 Y (Y–Se–Y 92 to 179°). Through its 4 Se, Y2 shares edges with 5 Y, and corners with 10 Y (Y–Se–Y 89 to 179°). That count leaves out In.", "The relaxed crystal is itself among the listed phases, one from Alexandria.", "No lower state came from starting with parallel spins.", "Its electrons could fill whole bands, but these overlap the next by at least 1.14 eV."], "on_the_method": {"known_error": "On compounds with a large volume per atom in our tests, it missed measured formation enthalpies by 0.06 eV per atom and volumes by 1.7% on average. Its competing phases and elements may have used any of our builds. Put on one zero, their energies agreed within 0.13 meV per atom in nine of ten, but about one magnetic run in fifty ended in another state."}}, "run_times": {"relaxation_and_ground_state": ["The learned potential PET-MAD, first guess at the structure, which DFT may not use (6 atoms): 10 s on 4 vCPUs (Intel Xeon).", "r²SCAN+rVV10 single point, 5 runs (6 atoms): from 7 s (240 k-points, light settings) to 15 s (240 k-points, spin-polarised, light settings) on 4 vCPUs (AMD EPYC), summing to 58 s.", "r²SCAN+rVV10 relaxation (6 atoms, 243 k-points, 5 steps): 9 s on 16 vCPUs (AMD EPYC).", "r²SCAN+rVV10 single point with band energies (6 atoms, 320 k-points, bands at 249 k-points): 10 s on 16 vCPUs (AMD EPYC).", "Together these used 9.6 vCPU-minutes."]}}